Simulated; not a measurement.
{"formula": "SrCu3Zn", "space_group": "Imma", "property": "optical response and colour of a metal", "method": {"name": "r²SCAN", "program": "dft", "known_error": "In our tests on 21 metals, its reflectance near 633 nm missed the measured one by 4 percentage points in the median, but by 19 to 28 in copper, TiN and AuAl₂, and in an earlier test by 38 in VN."}, "notes": ["The spectrum is that of independent particles, without local fields or spin–orbit coupling. The free electrons' damping isn't calculated, but taken as 0.1 eV. The transitions between bands are smeared by 0.1 eV, and their lifetimes, which would smooth peaks and dips, are left out.", "A reflectance is a flat surface's at normal incidence, and the colour is that of its mirror reflection in daylight. They and ε are means over polarisations. The film is free-standing and has that mean ε, and the sunlight is AM1.5G. The sphere is far smaller than the wavelength, and a value for a range is a mean over photon energy.", "r²SCAN puts the filled d bands of Cu too high, so any transitions from them begin too low, in a true metal by some tenths of an eV.", "The lowest plasmon is taken as the first energy at which ε₁ rises through zero with an ε₂ under 2, or under 5 if that zero is sharp. The strongest peak of energy loss can lie far higher. Over 8 eV ε₁ often grazes zero, so the plasmon can be many eV wide, and another zero could have counted. Its energy hasn't been tested against measurement."], "values": {"unscreened_plasma_energy_of_free_electrons_eV": 4.42, "least_unscreened_plasma_energy_over_polarisations_eV": 3.68, "polarisation_of_plasmon_and_onset": "along a", "lowest_plasmon_eV": 9.65, "interband_onset_eV": null, "reflectance_percent": {"450 nm": 57, "550 nm": 68, "633 nm": 66, "650 nm": 66}, "permittivity_at_633_nm": {"ε1": -9.7, "ε2": 15}, "interband_ε2": {"0.5 eV": 94, "0.75 eV": 44, "1 eV": 31, "1.25 eV": 26, "1.5 eV": 18, "2 eV": 14, "3 eV": 6.2, "5 eV": 4.0}, "plasmonic_quality_−ε1/ε2_at_633_nm": 0.66, "colour_CIELAB": {"L*": 85, "a*": -2, "b*": 8, "C*": 8}, "sunlight_absorbed_by_an_opaque_piece_percent": 30, "daylight_through_a_10_nm_film_percent": 35, "width_of_hyperbolic_range_eV": 0.0, "absorption_of_a_small_sphere_in_water_um2_per_um3": {"400 to 700 nm": 29, "700 to 1350 nm": 4.6}, "mean_interband_ε2_from_800_to_2500_nm": 38}, "structure": {"cell": {"a": 4.957, "b": 9.098, "c": 8.359}, "sites": [["Sr", "4e", 0, 0.25, 0.4417], ["Cu", "4e", 0, 0.25, 0.829], ["Cu", "8g", 0.25, 0.5321, 0.25], ["Zn", "4a", 0, 0, 0]], "relaxed_in": "r²SCAN", "starting_structure": "a calculated one from the Alexandria database"}, "ground_state": {"method": "r²SCAN", "program": "dft", "energy_above_hull_meV_per_atom": 52, "magnetic_order": "none"}, "notes_on_the_results": {"notes": ["The free electrons' plasma energy is 4.42 eV (4.9 along a, 3.7 along b and 4.6 along c). The plasmon is given for light polarised along a, where the crystal conducts best. With the transitions between bands, the lowest plasmon lies at 9.65 eV, where that polarisation's ε₁ rises through zero and ε₂, with the free electrons' part, is 1.2.", "For light polarised along a, the ε₂ of the transitions between bands is already over 1 at 0.3 eV, the lowest energy that is looked at, so no onset is given. A clear window, in which it stays under 1 just above the plasmon, is looked for only where the plasmon lies under 5 eV.", "At 633 nm, by axis, ε is −7.9 + 15i along a, −9.2 + 20i along b and −12 + 9.0i along c. Depending on the polarisation, it reflects 62% along a, 64% along b and 74% along c, a contrast of 12 points.", "The absorption of a small sphere of it in water has no strong, clear peak between 0.5 and 5 eV, but rises to 96 μm² per μm³ by 5 eV. The sphere's plasmon needs ε₁ near −3.5 and a small ε₂.", "From 0.95 eV to 1.05 eV, ε₁ is negative for one polarisation and positive for another. But to count as hyperbolic it has to be larger in size than ε₂ in both, and no such range is 0.05 eV wide. Within that stretch it comes nearest at 1.00 eV, where ε is −39 + 22i along a, 1.9 + 43i along b and −33 + 35i along c."]}, "run_times": {"this_property": ["r²SCAN single point with independent-particle optics (10 atoms, 360 k-points, 146 bands, k·p interpolation between the k-points): 3.3 min on 4 vCPUs (Intel Xeon)."]}}